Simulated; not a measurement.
{"formula": "Sn4SbAs5", "space_group": "I4/mmm", "property": "plasma frequency and Fermi velocity", "method": {"name": "r²SCAN", "program": "The DFT code and BoltzTraP2 26.3.1", "known_error": "In our tests on 28 metals, its plasma frequencies missed the measured ones by 13% in the median and were mostly too high, most of all in the magnets Fe and FeSn, at 1.7 and 2.6 times the measured."}, "notes": ["The sums over the Fermi surface are at 300 K, without spin–orbit coupling. The plasma frequency is Drude's, unscreened. All electrons are taken to have one mean free path λ, which isn't calculated. Correlations that make electrons heavier are left out."], "caution": "Some of these results are doubtful; see the notes after them.", "structure": {"cell": {"a": 4.08, "c": 28.746}, "sites": [["Sn", "4e", 0, 0, 0.2003], ["Sn", "4e", 0, 0, 0.3999], ["Sb", "2a", 0, 0, 0], ["As", "2b", 0, 0, 0.5], ["As", "4e", 0, 0, 0.1001], ["As", "4e", 0, 0, 0.2999]], "relaxed_in": "r²SCAN", "starting_structure": "a calculated one from the Alexandria database"}, "values": {"plasma_frequency_eV": 7.98, "rms_fermi_velocity_1e5_m_per_s": 12.7, "resistivity_times_mean_free_path_1e-16_ohm_m2": 10.3, "lowest_plasma_frequency_eV": 7.87, "highest_plasma_frequency_eV": 8.19, "resistivity_times_mean_free_path_along_best_axis_1e-16_ohm_m2": 10.1, "resistivity_times_mean_free_path_along_worst_axis_1e-16_ohm_m2": 10.7}, "ground_state": {"method": "r²SCAN", "program": "dft", "energy_above_hull_meV_per_atom": 43, "magnetic_order": "none"}, "notes_on_the_results": {"notes": ["The plasma frequency is 7.87 eV in the ab plane and 8.19 along c, with a root mean square of 7.98. On their own k-mesh, these sums have 0.36 states per eV and atom at the Fermi level.", "The resistivity times λ is 10.1 × 10⁻¹⁶ Ω m² in the ab plane and 10.7 along c, with a harmonic mean of 10.3.", "A check of the slopes at some points suggests that the interpolation makes the plasma frequency about 5% too low."]}, "run_times": {"this_property": ["r²SCAN single point with band energies (10 atoms, 200 k-points, bands at 45 k-points): 16 s on 4 vCPUs (AMD EPYC).", "r²SCAN single point with band energies, 18 runs (10 atoms, 200 k-points): from 11 s (bands at 106 k-points) to 82 s (bands at 1,964 k-points) on 16 vCPUs (AMD EPYC), summing to 11 min.", "BoltzTraP2, band interpolation and Boltzmann transport, 5 runs (10 atoms, 5 bands): from 13 s (45 irreducible k-points) to 20 s (1,380 irreducible k-points) on 4 vCPUs, summing to 79 s.", "BoltzTraP2, band interpolation and Boltzmann transport, 2 runs (10 atoms, 5 bands): 85 s (3,927 irreducible k-points) and 14 min (11,760 irreducible k-points) on 32 vCPUs.", "Together these used 11 vCPU-hours."]}}